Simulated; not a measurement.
{"material": "amorphous Ge₄₃Ag₁₉Te₃₈", "nominal_atomic_percent": {"Ag": 19.0, "Ge": 43.0, "Te": 38.0}, "how_its_cells_were_made": "The learned potential PET-MAD-S 1.6 cooled 6 melts of about 100 atoms (starting temperature 900 to 1100 K) at 7.3 to 8.6 K/ps, under 1 GPa and with its pressure corrected to DFT's, to 45% of their starting temperature, and then to 300 K in a few ps. VASP, in r²SCAN+rVV10 without spin, then relaxed each glass's atoms and volume at 0 K. The melts were cooled under a load, which was chosen to bring six trial glasses near their measured densities. So fast a quench leaves more disorder than a real glass has, and the composition may really crystallise or unmix.", "cell": "Number 2 of 6. One cell's values scatter about the glass's.", "atoms_in_the_cell": {"Ag": 20, "Ge": 44, "Te": 39}, "structure": {"method": "A learned potential's quench, last relaxed in r²SCAN+rVV10 by our DFT code.", "cubic_cell_side_angstrom": 13.965, "positions_angstrom": {"Ag": [[5.49, 8.83, 13.54], [13.66, 11.57, 12.58], [11.84, 7.19, 0.09], [9.14, 1.06, 2.02], [11.58, 11.16, 7.94], [6.71, 3.59, 12.23], [5.6, 13.92, 1.2], [2.91, 5.55, 8.67], [8.98, 4.1, 13.81], [8.46, 0.72, 4.76], [11.17, 2.87, 1.32], [3.03, 8.33, 5.39], [10.45, 8.42, 2.42], [4.87, 2.14, 5.22], [8.61, 11.21, 8.09], [0.52, 7.53, 12.4], [6.2, 9.4, 8.3], [4.7, 4.52, 1.44], [11.87, 13.73, 12.56], [10.15, 12.8, 6.08]], "Ge": [[3.32, 7.33, 13.16], [0.06, 3.33, 7.06], [9.05, 4.23, 4.11], [13.06, 9.6, 4.06], [0.46, 13.61, 5.06], [6.39, 10.83, 11.88], [0.35, 5.61, 6.01], [10.09, 13.21, 0.44], [4.95, 12.35, 6.31], [7.93, 1.27, 11.87], [9.21, 4.94, 6.45], [2.01, 3.03, 8.67], [2.98, 12.71, 9.9], [8.33, 10.53, 5.62], [2.38, 12.15, 5.81], [12.99, 7.8, 2.37], [10.13, 1.67, 13.19], [10.17, 9.14, 13.36], [4.49, 12.05, 13.21], [11.67, 11.05, 2.57], [9.49, 0.6, 9.99], [0.27, 7.98, 8.95], [5.62, 3.74, 7.12], [1.39, 2.04, 10.91], [0.76, 5.26, 13.67], [2.43, 8.77, 7.88], [6.86, 6.48, 9.64], [11.59, 3.1, 11.77], [12.82, 7.28, 7.09], [3.09, 2.82, 3.35], [11.67, 2.44, 7.19], [8.77, 10.0, 11.4], [1.83, 10.85, 0.88], [11.83, 9.35, 6.19], [1.56, 4.67, 2.05], [0.84, 13.42, 0.69], [7.61, 6.7, 1.2], [11.53, 11.17, 0.06], [11.68, 1.86, 9.65], [0.9, 8.42, 0.81], [7.97, 3.09, 7.61], [13.9, 3.24, 12.48], [6.61, 3.62, 3.78], [5.39, 1.18, 9.86]], "Te": [[10.79, 5.6, 12.1], [5.69, 9.82, 5.52], [2.95, 0.37, 2.16], [9.96, 5.56, 2.04], [3.4, 0.92, 7.79], [4.46, 10.54, 1.52], [3.32, 4.62, 13.01], [1.66, 10.27, 4.05], [2.94, 5.63, 5.8], [12.91, 9.26, 10.85], [6.72, 6.45, 12.64], [9.66, 8.27, 5.15], [8.64, 3.94, 9.98], [9.29, 12.03, 3.52], [6.79, 6.21, 6.83], [5.72, 11.95, 9.57], [7.6, 12.87, 13.38], [10.68, 2.21, 4.08], [12.59, 13.74, 6.92], [4.2, 7.94, 9.73], [13.85, 2.24, 0.88], [3.56, 0.91, 11.96], [6.82, 2.61, 1.26], [13.01, 13.38, 2.8], [13.65, 0.05, 10.44], [2.87, 7.13, 2.04], [5.96, 13.73, 4.24], [8.23, 0.43, 7.62], [0.57, 5.7, 10.21], [0.74, 2.23, 4.7], [10.3, 12.02, 10.27], [8.77, 8.49, 9.22], [8.09, 9.32, 1.16], [2.35, 10.78, 12.03], [1.27, 11.2, 8.07], [11.12, 5.58, 8.14], [6.13, 6.26, 3.34], [4.96, 3.99, 9.7], [13.3, 5.37, 3.53]]}}, "density": {"method": "The volume that VASP's r²SCAN+rVV10 gave after the learned potential's quench.", "known_error": "It was about 4% under the measured density in 32 chalcogenide glasses and films.", "g_per_cm3": 6.3}, "thermal_conductivity": {"method": "Calculated by the harmonic theory of Allen and Feldman, in r²SCAN+rVV10 without spin, by our plane-wave PAW DFT code. That relaxed the cell's atoms again at its volume, to 0.003 eV/Å, and found its force constants by perturbation theory, at 420 eV and Γ. They were interpolated to 4×4×4 wavevectors. The long-ranged forces of the Born charges are left out in this cell, where the filled and empty levels at that k-point, which may be a defect's, lie within 0.5 eV, and the levels there are smeared by 0.05 eV. A mode's diffusivity sums its couplings to the others by the heat flux, and we gave that sum's delta function a Gaussian's standard deviation of 0.32 meV, which is four spacings of the lower half of the modes. The modes have Bose–Einstein statistics, and the structure is frozen at every temperature. Anharmonicity, the long free paths of sound waves, any electrons' heat and a film's interfaces are left out.", "known_error": "It usually reads low, and it failed its check on changes. For about 35 chalcogenide glasses and films at room temperature, it gave a median of about 0.75 of the measured value, and 0.6 to 1.15 for eight in ten. Most bulk selenides read about 0.7, as did Ge₂Sb₂Te₅, the best-measured film, while one laboratory's films and two Te-rich glasses mostly read high. It followed the changes among bulk Ge–Ga–Se glasses, but among like tellurides it did worse than assuming none. Other temperatures are unchecked, and many such glasses soften or crystallise below 600 K.", "at_300_k_w_per_m_k": 0.186, "along_x_y_and_z_at_300_k_w_per_m_k": [0.182, 0.19, 0.185], "by_temperature_w_per_m_k": {"100 K": 0.171, "150 K": 0.18, "200 K": 0.183, "250 K": 0.185, "300 K": 0.186, "400 K": 0.187, "500 K": 0.187, "600 K": 0.187}}, "run_times": ["r²SCAN+rVV10 relaxation, perturbation theory and Allen–Feldman sums in our DFT code (103 atoms): 3,628 s on 16 vCPUs (AMD EPYC)."]}